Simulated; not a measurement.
{"formula": "Sr3BN3", "space_group": "P4/mmm", "property": "point defect", "of": {"defect": "Be on B's site"}, "method": {"name": "r²SCAN supercell at one k-point, searched from several starting structures in PBEsol, corrected for its size, and set against HSE06's band edges", "program": "VASP 6.6.1, with our DFT code for the band edges and the permittivity, and pydefect 0.10.1 for the correction", "known_error": "Twenty-four acceptors' levels were 0.26 eV from measured ones on average, and mostly too deep; formation energies were 0.5 eV off for Schottky and Frenkel pairs, nearly all in halides, and a like calculation of neutral oxygen vacancies was 0.8 eV off."}, "notes": ["Charges from +1 to −1 were calculated, in a supercell of 56 atoms whose images lie 10.8 Å apart. There, at one mean-value k-point, away from Γ, VASP relaxed six defect structures with PBEsol, and then, with r²SCAN, the best at each charge that the defect held. A relaxation stops, often at its first step in the second functional, once it is predicted to gain under 4 meV more in the first or 8 meV in the second, and that gain is counted. One that runs out of steps may have up to 50 meV left. The size correction (after Kumagai and Oba) uses a static permittivity of 17 to 21 by axis.", "Only the nearest neighbours are listed, so longer bonds may be left out."], "structure": {"cell": {"a": 3.825, "c": 8.395}, "sites": [["Sr", "1a", 0, 0, 0], ["Sr", "2h", 0.5, 0.5, 0.2858], ["B", "1b", 0, 0, 0.5], ["N", "1c", 0.5, 0.5, 0], ["N", "2g", 0, 0, 0.3392]], "relaxed_in": "r²SCAN", "starting_structure": "a calculated one from the Open Quantum Materials Database"}, "values": {"host_band_gap_eV": 1.33, "stable_charges": [0, -1], "transition_levels": [{"charges": "0/-1", "above_valence_band_eV": 0.03, "below_conduction_band_eV": 1.3, "kind": "shallow acceptor"}], "formation_energy_with_fermi_level_at_valence_band_top_eV": {"0": 0.66, "-1": 0.69}, "formation_energy_with_fermi_level_in_mid_gap_eV": 0.02, "growth_for_these_energies": {"favours_the_defect": "most", "chemical_potentials_from_elements_at_0_K_eV": {"Be": -1.84, "B": -3.15}, "in_equilibrium_with": ["N₂ gas at 1000 K and 1 bar", "solid Sr₂N from the Materials Project", "solid Sr₂BeN₂ (structure by analogy)"]}}, "ground_state": {"method": "r²SCAN", "program": "our DFT code", "energy_above_hull_meV_per_atom": 0, "magnetic_order": "none"}, "notes_on_the_results": {"notes": ["Aligned by the mean electrostatic potential, HSE06's valence-band top lies 0.42 eV below r²SCAN's, and its conduction-band bottom 0.02 eV above r²SCAN's, whose gap is 0.89 eV with the supercell's settings. Unless it is said below, a deep level stays put while those edges move, so its depth changes by that edge's shift.", "The level (0/−1) is shallow: no deeper state of its hole was found by a search that began in PBEsol, and a hydrogen-like model with a calculated band mass of 0.82 free-electron masses binds it by roughly 0.03 eV.", "At a charge of −1, it has 2 N at 1.52 Å, where B had 2 N at 1.35 Å.", "N₂ is taken as no richer than at 1000 K and 1 bar, and all else is at 0 K. With the Fermi level less than 0.64 eV below the conduction-band bottom its energy is below zero, so it would form until it had pushed the Fermi level back. The supercell's shape and volume were held, and the strain around this Be reaches its images, so the formation energies may be too high or too low.", "The remaining notes are on the crystal's structure and ground state.", "At its size, the gap in r²SCAN is typically 20 to 40% too narrow, by our tests, and can be under half the real one."]}, "run_times": {"this_property": ["Our DFT code, r²SCAN single point (7 atoms, 72 k-points): 6 s on 4 vCPUs (Intel Xeon).", "Our DFT code, HSE06 single point (7 atoms, 128 k-points): 18 s on 16 vCPUs (Intel Xeon).", "Our DFT code, r²SCAN single point with band energies (7 atoms, 144 k-points, bands at 4 k-points): 8 s on 4 vCPUs (Intel Xeon).", "Our DFT code, r²SCAN DFPT Γ-point phonons, permittivity and Born charges with their ground state (7 atoms, 192 k-points, 605-point k-mesh for the density and further k-points of its own for the field's response): 23 s on 16 vCPUs (AMD EPYC).", "pydefect, finite-size charge corrections, 5 runs: 2 to 3 s each on 4 vCPUs, summing to 12 s.", "Its runs, timed or not, include those on the perfect crystal, and any on an element, but not those behind its hull of competing phases."]}}